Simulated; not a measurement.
{"material": "amorphous As₃₀Si₂₄Te₂₆Se₂₀", "nominal_atomic_percent": {"As": 30.0, "Se": 20.0, "Si": 24.0, "Te": 26.0}, "how_its_cells_were_made": "A learned potential (a NEP) cooled 6 melts of about 100 atoms (starting temperature 1200 K) at 0.7 K/ps, under 0.3 GPa, and another, PET-MAD, annealed them. VASP, in r²SCAN+rVV10 without spin, then relaxed each glass's atoms and volume at 0 K. The melts were cooled under a load, which was chosen to bring six trial glasses near their measured densities. So fast a quench leaves more disorder than a real glass has, and the composition may really crystallise or unmix.", "cell": "Number 3 of 6. One cell's values scatter about the glass's.", "atoms_in_the_cell": {"As": 30, "Se": 20, "Si": 24, "Te": 26}, "structure": {"method": "A learned potential's quench, last relaxed in r²SCAN+rVV10 by our DFT code.", "cubic_cell_side_angstrom": 14.567, "positions_angstrom": {"As": [[1.16, 4.85, 14.29], [11.56, 11.71, 11.31], [0.68, 2.56, 13.41], [9.36, 4.85, 11.1], [12.9, 3.02, 1.26], [11.83, 3.84, 7.94], [5.86, 10.68, 7.36], [4.57, 8.7, 6.5], [13.49, 5.34, 0.61], [9.71, 1.12, 1.4], [4.37, 12.11, 5.94], [1.38, 2.9, 1.18], [8.78, 1.71, 8.68], [6.43, 8.18, 4.92], [11.67, 4.26, 11.97], [4.96, 4.91, 5.52], [10.6, 4.3, 3.95], [3.49, 12.81, 13.57], [12.0, 10.3, 5.71], [4.62, 10.8, 14.43], [3.19, 10.12, 4.96], [2.34, 2.99, 10.08], [7.74, 10.09, 5.86], [3.4, 1.8, 3.76], [10.56, 12.13, 9.04], [12.99, 9.3, 9.24], [9.84, 9.91, 11.68], [10.5, 0.92, 12.75], [13.91, 6.24, 2.95], [8.52, 10.85, 9.69]], "Se": [[5.64, 4.07, 9.36], [13.86, 12.94, 8.0], [2.35, 10.91, 8.6], [5.37, 0.39, 10.12], [8.19, 7.98, 14.49], [9.08, 12.17, 14.16], [2.6, 0.16, 7.36], [1.58, 13.61, 4.33], [1.88, 9.24, 1.64], [2.96, 4.09, 6.62], [0.91, 7.9, 6.57], [12.36, 14.02, 4.68], [9.52, 11.91, 3.25], [10.18, 1.99, 5.13], [6.21, 1.64, 6.53], [9.56, 4.56, 0.12], [7.02, 2.36, 2.92], [1.97, 13.78, 10.64], [13.64, 11.32, 2.45], [8.08, 13.34, 11.0]], "Si": [[13.74, 7.41, 8.01], [6.27, 7.71, 1.17], [6.82, 2.21, 10.06], [1.44, 10.14, 6.62], [1.54, 13.05, 8.53], [3.05, 9.03, 14.24], [8.1, 13.44, 4.27], [5.45, 2.66, 4.61], [12.99, 4.05, 3.45], [14.22, 12.61, 4.3], [8.8, 1.05, 3.63], [9.59, 3.94, 8.84], [10.0, 13.22, 12.33], [10.84, 12.31, 5.08], [2.0, 3.62, 4.59], [3.16, 0.83, 9.49], [0.97, 11.28, 1.16], [6.29, 3.86, 7.18], [13.06, 4.2, 9.96], [8.99, 6.39, 1.38], [11.22, 10.16, 7.9], [7.14, 12.5, 12.94], [10.59, 3.31, 1.72], [14.04, 11.41, 6.25]], "Te": [[12.32, 6.62, 13.0], [14.43, 2.04, 10.06], [9.04, 8.77, 7.84], [1.95, 5.8, 3.3], [5.91, 9.63, 2.77], [10.81, 7.14, 2.85], [5.9, 10.45, 12.18], [2.37, 13.37, 1.37], [7.77, 3.0, 12.27], [1.39, 8.89, 12.39], [11.93, 6.2, 6.74], [5.63, 13.22, 3.85], [6.81, 5.65, 2.46], [5.75, 14.13, 14.23], [4.35, 6.9, 14.29], [8.4, 5.19, 6.97], [0.3, 5.92, 9.68], [3.12, 2.31, 12.53], [12.82, 14.46, 13.47], [3.97, 2.66, 1.34], [11.14, 7.89, 10.49], [12.01, 14.42, 1.68], [10.98, 1.12, 10.14], [0.27, 11.28, 13.25], [9.02, 13.24, 6.64], [14.28, 2.75, 5.2]]}}, "density": {"method": "The volume that VASP's r²SCAN+rVV10 gave after the learned potential's quench.", "known_error": "It was about 4% under the measured density in 32 chalcogenide glasses and films.", "g_per_cm3": 4.2}, "thermal_conductivity": {"method": "Calculated by the harmonic theory of Allen and Feldman, in r²SCAN+rVV10 without spin, by our plane-wave PAW DFT code. That relaxed the cell's atoms again at its volume, to 0.003 eV/Å, and found its force constants by perturbation theory, at 300 eV and Γ. They were interpolated to 4×4×4 wavevectors, with the long-ranged forces of the Born charges. A mode's diffusivity sums its couplings to the others by the heat flux, and we gave that sum's delta function a Gaussian's standard deviation of 0.44 meV, which is four spacings of the lower half of the modes. The modes have Bose–Einstein statistics, and the structure is frozen at every temperature. Anharmonicity, the long free paths of sound waves, any electrons' heat and a film's interfaces are left out.", "known_error": "It usually reads low, and it failed its check on changes. For about 35 chalcogenide glasses and films at room temperature, it gave a median of about 0.75 of the measured value, and 0.6 to 1.15 for eight in ten. Most bulk selenides read about 0.7, as did Ge₂Sb₂Te₅, the best-measured film, while one laboratory's films and two Te-rich glasses mostly read high. It followed the changes among bulk Ge–Ga–Se glasses, but among like tellurides it did worse than assuming none. Other temperatures are unchecked, and many such glasses soften or crystallise below 600 K.", "at_300_k_w_per_m_k": 0.134, "along_x_y_and_z_at_300_k_w_per_m_k": [0.177, 0.112, 0.114], "by_temperature_w_per_m_k": {"100 K": 0.119, "150 K": 0.127, "200 K": 0.131, "250 K": 0.133, "300 K": 0.134, "400 K": 0.136, "500 K": 0.137, "600 K": 0.137}}, "dielectric_response": {"method": "Perturbation theory in r²SCAN+rVV10 by our DFT code, on one shifted k-point, with the ions' part from the harmonic modes at Γ. One soft mode can dominate that part in a cell.", "known_error": "These weren't checked against measurements, and defect levels in a quenched cell's gap can inflate them. In 99 chalcogenide cells the electronic constant was a median 6% above that of a method in VASP, and the static one 9%. In this cell, the program warned that the k-points may be too few for this response.", "electronic_dielectric_constant": 8.8, "static_dielectric_constant": 13.2, "mean_born_charges_e": {"As": 0.19, "Se": -1.67, "Si": 1.99, "Te": -0.77}}, "run_times": ["r²SCAN+rVV10 relaxation, perturbation theory with a field and Allen–Feldman sums in our DFT code (100 atoms): 938 s on 16 vCPUs (AMD EPYC)."]}